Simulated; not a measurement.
{"series": "A molecule breaks one of a surface atom's bonds (the proton's relay: none; the surface: Si(100)-(2×1), with one Cl on each dimer atom; the site: 1; the bond: to *Si (a back bond); the atom's end groups: Cl₃; the atom's bonds to the solid: 1; the earlier steps: 2 × Cl₂)", "what_changes": "the etchant", "about": "These values are gathered from the members' own records, and the series may have further members that aren't given here. A pair of members is compared in the methods that have both. The methods disagree on it if two put it in opposite orders, each by more than any stated margin, and it's otherwise too close to tell if one is within that margin. Signs are counted likewise. A percentage is null where the mean size is within the margin. Agreement between methods doesn't show that they're right.", "quantities": [{"quantity": "the reaction energy, in eV", "methods_and_checks": [{"for": ["F₂", "HF"], "about": "Plane-wave PAW DFT on slabs in VASP 6.6.1, with no zero-point terms. A learned potential proposed the structures, r²SCAN+rVV10 converged them, and any other method is a single point on those. Where 17 saddles from the same search were set against experiments, mostly for small molecules on silicon and metals, r²SCAN+rVV10's energy from the gas was off by 0.38 eV on average (70% of their mean size), and too low in 16. Against seven measured activation energies of eliminations from silanes, halodisilanes and germanes in the gas, r²SCAN+rVV10 with zero-point terms was off by 0.18 eV on average (8%), and missed our mark on the changes between like reactions (0.28 eV off, or about 100% of their mean size). On those molecules ωB97M-V (7%) and CCSD(T) (5%) met our marks. The highest step of one atom's removal didn't predict the measured activation energies of eight whole etches of Si and SiO₂, and missed our mark. Three of those, all by halogens or their atoms, had a stage for which no path to a stable product was found, and the other five were off by 0.8 eV on average (about 80%). These checks, and any counts of repeated searches, are from calculations in our DFT code, another code. The quickest 26 of 28 steps that were searched afresh in both codes had the same sort of outcome, though in one a search found only a part of the path. Their r²SCAN+rVV10 barriers and other energies differed by a mean 0.018 eV (under 2%), and by at most 0.05 eV but for two reaction energies (0.13 and 0.28 eV), whose searches probably found different products. The other 2 weren't compared. RPBE has no dispersion term, so can put a state that dispersion binds, as it does a large adsorbed molecule, far too high. The methods' agreement is therefore also counted without it."}, {"for": ["H₂O"], "about": "Plane-wave PAW DFT on slabs in VASP 6.6.1, with no zero-point terms. A learned potential proposed the structures, r²SCAN+rVV10 converged them, and any other method is a single point on those. Where 17 saddles from the same search were set against experiments, mostly for small molecules on silicon and metals, r²SCAN+rVV10's energy from the gas was off by 0.38 eV on average (70% of their mean size), and too low in 16. Against seven measured activation energies of eliminations from silanes, halodisilanes and germanes in the gas, r²SCAN+rVV10 with zero-point terms was off by 0.18 eV on average (8%), and missed our mark on the changes between like reactions (0.28 eV off, or about 100% of their mean size). On those molecules ωB97M-V (7%) and CCSD(T) (5%) met our marks. The highest step of one atom's removal didn't predict the measured activation energies of eight whole etches of Si and SiO₂, and missed our mark. Three of those, all by halogens or their atoms, had a stage for which no path to a stable product was found, and the other five were off by 0.8 eV on average (about 80%). These checks, and any counts of repeated searches, are from calculations in our DFT code, another code. The quickest 26 of 28 steps that were searched afresh in both codes had the same sort of outcome, though in one a search found only a part of the path. Their r²SCAN+rVV10 barriers and other energies differed by a mean 0.018 eV (under 2%), and by at most 0.05 eV but for two reaction energies (0.13 and 0.28 eV), whose searches probably found different products. The other 2 weren't compared. RPBE has no dispersion term, so can put a state that dispersion binds, as it does a large adsorbed molecule, far too high. The methods' agreement is therefore also counted without it. A value “on a cluster” is a hybrid's on the slab, corrected to the named method on a cluster that is cut from it, and so isn't independent of that hybrid's."}], "members": [{"member": "F₂", "note": "Its own record lists a doubt. A search for the etchant's first reaction there has a record of its own. Earlier steps left its group in a pit, and the value includes the relief of any strain there. Its layer is crowded, and the value includes that strain or its relief.", "r²SCAN+rVV10": -9.78, "HSE06-D3(BJ)": -9.3, "rev-vdW-DF2": -9.08, "RPBE": -10.56}, {"member": "HF", "note": "Its own record lists a doubt. Earlier steps left its group in a pit, and the value includes the relief of any strain there. Its layer is crowded, and the value includes that strain or its relief.", "r²SCAN+rVV10": -3.52, "HSE06-D3(BJ)": -3.12, "rev-vdW-DF2": -3.08, "RPBE": -4.81}, {"member": "H₂O", "note": "Its own record lists a doubt. Earlier steps left its group in a pit, and the value includes the relief of any strain there. Its layer is crowded, and the value includes that strain or its relief.", "r²SCAN+rVV10": -3.15, "CCSD(T) on a cluster": -3.06, "HSE06-D3(BJ)": -2.8, "rev-vdW-DF2": -2.74, "RPBE": -4.43, "ωB97M-V on a cluster": -3.06}], "agreement": {"margin": 0.03, "all methods but RPBE and CCSD(T) on a cluster and ωB97M-V on a cluster": {"on_each_member's_sign": {"agree": 3, "disagree": 0}, "on_each_pair's_order": {"agree": 3, "disagree": 0}}, "all methods": {"on_each_member's_sign": {"agree": 3, "disagree": 0}, "on_each_pair's_order": {"agree": 3, "disagree": 0}}, "HSE06-D3(BJ) against r²SCAN+rVV10": {"on_each_member's_sign": {"agree": 3, "disagree": 0}, "on_each_pair's_order": {"agree": 3, "disagree": 0}, "mean_difference": 0.41, "mean_absolute_difference_as_percent_of_the_mean_size": 7.5, "mean_absolute_difference_in_changes_between_members_as_percent_of_their_mean_size": 2.0}, "rev-vdW-DF2 against r²SCAN+rVV10": {"on_each_member's_sign": {"agree": 3, "disagree": 0}, "on_each_pair's_order": {"agree": 3, "disagree": 0}, "mean_difference": 0.517, "mean_absolute_difference_as_percent_of_the_mean_size": 9.4, "mean_absolute_difference_in_changes_between_members_as_percent_of_their_mean_size": 4.4}, "RPBE against r²SCAN+rVV10": {"on_each_member's_sign": {"agree": 3, "disagree": 0}, "on_each_pair's_order": {"agree": 3, "disagree": 0}, "mean_difference": -1.12, "mean_absolute_difference_as_percent_of_the_mean_size": 20.4, "mean_absolute_difference_in_changes_between_members_as_percent_of_their_mean_size": 7.7}}}, {"quantity": "the adsorption energy, in eV", "methods_and_checks": [{"for": ["HF"], "about": "Plane-wave PAW DFT on slabs in VASP 6.6.1, with no zero-point terms. A learned potential proposed the structures, r²SCAN+rVV10 converged them, and any other method is a single point on those. Where 17 saddles from the same search were set against experiments, mostly for small molecules on silicon and metals, r²SCAN+rVV10's energy from the gas was off by 0.38 eV on average (70% of their mean size), and too low in 16. Against seven measured activation energies of eliminations from silanes, halodisilanes and germanes in the gas, r²SCAN+rVV10 with zero-point terms was off by 0.18 eV on average (8%), and missed our mark on the changes between like reactions (0.28 eV off, or about 100% of their mean size). On those molecules ωB97M-V (7%) and CCSD(T) (5%) met our marks. The highest step of one atom's removal didn't predict the measured activation energies of eight whole etches of Si and SiO₂, and missed our mark. Three of those, all by halogens or their atoms, had a stage for which no path to a stable product was found, and the other five were off by 0.8 eV on average (about 80%). These checks, and any counts of repeated searches, are from calculations in our DFT code, another code. The quickest 26 of 28 steps that were searched afresh in both codes had the same sort of outcome, though in one a search found only a part of the path. Their r²SCAN+rVV10 barriers and other energies differed by a mean 0.018 eV (under 2%), and by at most 0.05 eV but for two reaction energies (0.13 and 0.28 eV), whose searches probably found different products. The other 2 weren't compared. RPBE has no dispersion term, so can put a state that dispersion binds, as it does a large adsorbed molecule, far too high. The methods' agreement is therefore also counted without it."}, {"for": ["H₂O"], "about": "Plane-wave PAW DFT on slabs in VASP 6.6.1, with no zero-point terms. A learned potential proposed the structures, r²SCAN+rVV10 converged them, and any other method is a single point on those. Where 17 saddles from the same search were set against experiments, mostly for small molecules on silicon and metals, r²SCAN+rVV10's energy from the gas was off by 0.38 eV on average (70% of their mean size), and too low in 16. Against seven measured activation energies of eliminations from silanes, halodisilanes and germanes in the gas, r²SCAN+rVV10 with zero-point terms was off by 0.18 eV on average (8%), and missed our mark on the changes between like reactions (0.28 eV off, or about 100% of their mean size). On those molecules ωB97M-V (7%) and CCSD(T) (5%) met our marks. The highest step of one atom's removal didn't predict the measured activation energies of eight whole etches of Si and SiO₂, and missed our mark. Three of those, all by halogens or their atoms, had a stage for which no path to a stable product was found, and the other five were off by 0.8 eV on average (about 80%). These checks, and any counts of repeated searches, are from calculations in our DFT code, another code. The quickest 26 of 28 steps that were searched afresh in both codes had the same sort of outcome, though in one a search found only a part of the path. Their r²SCAN+rVV10 barriers and other energies differed by a mean 0.018 eV (under 2%), and by at most 0.05 eV but for two reaction energies (0.13 and 0.28 eV), whose searches probably found different products. The other 2 weren't compared. RPBE has no dispersion term, so can put a state that dispersion binds, as it does a large adsorbed molecule, far too high. The methods' agreement is therefore also counted without it. A value “on a cluster” is a hybrid's on the slab, corrected to the named method on a cluster that is cut from it, and so isn't independent of that hybrid's."}], "members": [{"member": "HF", "note": "Its own record lists a doubt. Earlier steps left its group in a pit, and the value includes the relief of any strain there. Its layer is crowded, and the value includes that strain or its relief.", "r²SCAN+rVV10": -0.23, "HSE06-D3(BJ)": -0.18, "rev-vdW-DF2": -0.21, "RPBE": -0.03}, {"member": "H₂O", "note": "Its own record lists a doubt. Earlier steps left its group in a pit, and the value includes the relief of any strain there. Its layer is crowded, and the value includes that strain or its relief.", "r²SCAN+rVV10": -0.2, "CCSD(T) on a cluster": -0.09, "HSE06-D3(BJ)": -0.11, "rev-vdW-DF2": -0.16, "RPBE": 0.49, "ωB97M-V on a cluster": -0.1}], "agreement": {"margin": 0.03, "all methods but RPBE and CCSD(T) on a cluster and ωB97M-V on a cluster": {"on_each_member's_sign": {"agree": 2, "disagree": 0}, "on_each_pair's_order": {"agree": 0, "disagree": 0, "too_close_to_tell": 1}}, "all methods": {"on_each_member's_sign": {"agree": 0, "disagree": 1, "too_close_to_tell": 1}, "on_each_pair's_order": {"agree": 0, "disagree": 0, "too_close_to_tell": 1}}, "HSE06-D3(BJ) against r²SCAN+rVV10": {"on_each_member's_sign": {"agree": 2, "disagree": 0}, "on_each_pair's_order": {"agree": 0, "disagree": 0, "too_close_to_tell": 1}, "mean_difference": 0.07, "mean_absolute_difference_as_percent_of_the_mean_size": 32.6, "mean_absolute_difference_in_changes_between_members_as_percent_of_their_mean_size": null}, "rev-vdW-DF2 against r²SCAN+rVV10": {"on_each_member's_sign": {"agree": 2, "disagree": 0}, "on_each_pair's_order": {"agree": 0, "disagree": 0, "too_close_to_tell": 1}, "mean_difference": 0.03, "mean_absolute_difference_as_percent_of_the_mean_size": 14.0, "mean_absolute_difference_in_changes_between_members_as_percent_of_their_mean_size": null}, "RPBE against r²SCAN+rVV10": {"on_each_member's_sign": {"agree": 0, "disagree": 1, "too_close_to_tell": 1}, "on_each_pair's_order": {"agree": 0, "disagree": 0, "too_close_to_tell": 1}, "mean_difference": 0.445, "mean_absolute_difference_as_percent_of_the_mean_size": 207.0, "mean_absolute_difference_in_changes_between_members_as_percent_of_their_mean_size": null}}}]}